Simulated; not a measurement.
{"formula": "Ti6Al2N", "space_group": "I4/mmm", "property": "optical response and colour of a metal", "method": {"name": "r²SCAN", "program": "dft", "known_error": "In our tests on 21 metals, its reflectance near 633 nm missed the measured one by 4 percentage points in the median, but by 19 to 28 in copper, TiN and AuAl₂, and in an earlier test by 38 in VN."}, "notes": ["The spectrum is that of independent particles, without local fields or spin–orbit coupling. The free electrons' damping isn't calculated, but taken as 0.1 eV. The transitions between bands are smeared by 0.1 eV, and their lifetimes, which would smooth peaks and dips, are left out.", "A reflectance is a flat surface's at normal incidence, and the colour is that of its mirror reflection in daylight. They and ε are means over polarisations. The film is free-standing and has that mean ε, and the sunlight is AM1.5G. The sphere is far smaller than the wavelength, and a value for a range is a mean over photon energy. The dip is the lowest clear local minimum from 390 to 750 nm, and its place is only rough.", "These are the figures of the magnetic order that is given, and can change much with that order. The plasma energy and colour can be far off if the moments are false.", "The lowest plasmon is taken as the first energy at which ε₁ rises through zero with an ε₂ under 2, or under 5 if that zero is sharp. The strongest peak of energy loss can lie far higher. Over 8 eV ε₁ often grazes zero, so the plasmon can be many eV wide, and another zero could have counted. Its energy hasn't been tested against measurement."], "caution": "The crystal's structure or ground state is in some doubt; see the notes after the results.", "values": {"unscreened_plasma_energy_of_free_electrons_eV": 1.95, "least_unscreened_plasma_energy_over_polarisations_eV": 1.76, "polarisation_of_plasmon_and_onset": "across c", "lowest_plasmon_eV": 16.3, "interband_onset_eV": null, "reflectance_percent": {"450 nm": 57, "550 nm": 49, "633 nm": 46, "650 nm": 47}, "permittivity_at_633_nm": {"ε1": 5.3, "ε2": 16}, "dip_in_reflectance": {"wavelength_nm": 620, "reflectance_percent": 46}, "interband_ε2": {"0.5 eV": 80, "0.75 eV": 51, "1 eV": 30, "1.25 eV": 26, "1.5 eV": 21, "2 eV": 16, "3 eV": 12, "5 eV": 6.2}, "colour_CIELAB": {"L*": 75, "a*": 0, "b*": -8, "C*": 8}, "sunlight_absorbed_by_an_opaque_piece_percent": 46, "daylight_through_a_10_nm_film_percent": 23, "width_of_hyperbolic_range_eV": 0.0, "absorption_of_a_small_sphere_in_water_um2_per_um3": {"400 to 700 nm": 14, "700 to 1350 nm": 5.8}, "mean_interband_ε2_from_800_to_2500_nm": 38}, "structure": {"cell": {"a": 5.845, "c": 7.949}, "sites": [["Ti", "4e", 0, 0, 0.2642], ["Ti", "8h", 0.2516, 0.2516, 0], ["Al", "4d", 0, 0.5, 0.25], ["N", "2a", 0, 0, 0]], "relaxed_in": "r²SCAN", "starting_structure": "a calculated one from the Alexandria database"}, "ground_state": {"method": "r²SCAN", "program": "dft", "energy_above_hull_meV_per_atom": 45, "magnetic_order": "ferromagnetic", "kind_of_order_is_decided_in_this_method": false}, "notes_on_the_results": {"notes": ["The free electrons' plasma energy is 1.95 eV (2.0 across c and 1.8 along c). The plasmon is given for light polarised across c, where the crystal conducts best. That polarisation's ε₁ first rises through zero at 0.17 eV, but with an ε₂ of 180 that is too damped to count as a plasmon. The lowest zero that is sharp, or has little loss, is the plasmon at 16.30 eV.", "Up to 8 eV, the mean ε₂ of the transitions between bands has local peaks of 24 at 2.5 eV, 13 at 3.8 eV and 11 at 5.9 eV. For light polarised across c, the ε₂ of the transitions between bands is already over 1 at 0.3 eV, the lowest energy that is looked at, so no onset is given. A clear window, in which it stays under 1 just above the plasmon, is looked for only where the plasmon lies under 5 eV.", "Between 0.5 and 5 eV, a small sphere of it in water absorbs with its most prominent peak at 4.96 eV, where its cross-section for each volume is 71 μm² per μm³ and ε is −1.2 + 6.6i for the polarisation that absorbs most. The sphere's plasmon needs ε₁ near −3.5 and a small ε₂.", "From 3.85 eV to 4.22 eV, ε₁ is negative for one polarisation and positive for another, and that is the widest of several such stretches. But to count as hyperbolic it has to be larger in size than ε₂ in both, and no such range is 0.05 eV wide. Within that stretch it comes nearest at 4.07 eV, where ε is −0.98 + 11i across c and 1.1 + 12i along c.", "The remaining notes are on the crystal's structure and ground state.", "Another structure of this formula, one built by analogy with a form of Ti₆Sn₂N, in space group P-3m1, lies 36 meV per atom below the crystal.", "The magnetic order is undecided, since the lowest states are too close to rank with confidence. DFT often gives a metal weak moments that the real one lacks, so this one's may not be real."]}, "run_times": {"this_property": ["r²SCAN single point with independent-particle optics (9 atoms, 9×9×9 k-mesh, 72 empty bands, spin-polarised): 18 min on 4 vCPUs (AMD EPYC)."]}}